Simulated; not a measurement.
{"series": "Se in place of Te at the dislocations of ZnTe", "what_changes": "the dislocation", "about": "These values are gathered from the members' own records, and the series may have further members that aren't given here. A pair of members is compared in the methods that have both. The methods disagree on it if two put it in opposite orders, each by more than any stated margin, and it's otherwise too close to tell if one is within that margin. Signs are counted likewise. A percentage is null where the mean size is within the margin. Agreement between methods doesn't show that they're right.", "quantities": [{"quantity": "the binding energy at the best place found, with the Fermi level at mid-gap unless a note says otherwise, in eV (positive for attraction)", "methods_and_checks": ["Plane-wave PAW DFT, on periodic arrays of dislocations 1 to 4 nm apart. r²SCAN relaxed the structures, and the other methods are single points. This kind of calculation missed its small check against measurements. In Si, r²SCAN binds neutral O 44% and neutral B 90% more strongly than measured, and neutral Au 53% more weakly, though measurements average over sites. A weaker check of sites, mostly against images of nitride alloys, passed with 9 of 10: in eight cases in GaN, AlN and diamond (four from one experiment) r²SCAN puts the solute on the observed side of the core, as its size alone would, and in GaN it picks the dislocation that gathers more Al, but not the one that gathers more Mg. Binding energies in other hosts, and the charge levels, are unchecked."], "members": [{"member": "30° Shockley partial (Te core)", "r²SCAN": 0.18, "HSE06": 0.16, "dielectric-dependent r²SCAN hybrid": 0.18}, {"member": "30° Shockley partial (Zn core)", "r²SCAN": 0.12, "HSE06": 0.12, "dielectric-dependent r²SCAN hybrid": 0.12}, {"member": "perfect screw dislocation (glide set)", "r²SCAN": 0.15, "HSE06": 0.13, "dielectric-dependent r²SCAN hybrid": 0.16}], "agreement": {"margin": 0.03, "all methods": {"on_each_member's_sign": {"agree": 3, "disagree": 0}, "on_each_pair's_order": {"agree": 1, "disagree": 0, "too_close_to_tell": 2}}, "HSE06 against r²SCAN": {"on_each_member's_sign": {"agree": 3, "disagree": 0}, "on_each_pair's_order": {"agree": 1, "disagree": 0, "too_close_to_tell": 2}, "mean_difference": -0.0133, "mean_absolute_difference_as_percent_of_the_mean_size": 8.9, "mean_absolute_difference_in_changes_between_members_as_percent_of_their_mean_size": 33.3}, "dielectric-dependent r²SCAN hybrid against r²SCAN": {"on_each_member's_sign": {"agree": 3, "disagree": 0}, "on_each_pair's_order": {"agree": 1, "disagree": 0, "too_close_to_tell": 2}, "mean_difference": 0.00333, "mean_absolute_difference_as_percent_of_the_mean_size": 2.2, "mean_absolute_difference_in_changes_between_members_as_percent_of_their_mean_size": 16.7}}}]}